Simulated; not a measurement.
{"formula": "Fr2CdBr2Cl2", "space_group": "I4/mmm", "property": "orbital make-up of the electronic states", "method": {"name": "r²SCAN+rVV10, with Löwdin's projections of the states", "program": "our DFT code", "known_error": "In our tests on 61 crystals, our DFT code and VASP agreed within 0.05 eV on a centre and 1 point on a share nine times in ten, but another choice of orbitals often changes a share by 10 to 60% of itself, and typically moves a centre by 0.1 eV, or by 0.3 for an early metal's d and 0.7 for a metal's p."}, "notes": ["Our DFT code projects the states on free atoms' orbitals, made orthogonal by Löwdin's method, and our own script averages over energy, so counts and shares are approximate.", "A shell's centre is the mean energy of the middle 80% of its filled states, over all its element's atoms, and its marks are the means around their 10% and 90% points. Its count includes its share of the bonds, so a formally empty shell has one too.", "In our tests against measurement (in arXiv:1505.05245 and arXiv:2007.11150), r²SCAN put the d states of Zn and Cd 1.6 to 3.2 eV too high.", "Energies are from the valence-band top, and states are counted down to −17 eV. A shell may have gaps between its marks, so its centre is a mean and needn't be a level. Weight in a distant band can pull a mark far out, and the centre too.", "The shares of the highest filled and the lowest empty state are means over any states that are degenerate with them. Those within 0.3 eV can differ, since a flatter band nearby can outweigh that state.", "These states are calculated without spin–orbit coupling, which would split Br 4p.", "The remaining notes are on the crystal's structure and ground state.", "Nearly all the compounds of Fr from which the hull is built are copies of like elements' compounds, so a missing competing phase is likelier than usual.", "The gap of a halide in r²SCAN+rVV10 is typically 25 to 35% too narrow, by our tests.", "With spin–orbit coupling a gap in r²SCAN+rVV10 is usually too narrow, so it needn't be nearer the real one than the gap without."], "caution": "Some of these results are doubtful; see the notes after them.", "structure": {"cell": {"a": 5.338, "c": 17.688}, "sites": [["Fr", "4e", 0, 0, 0.3623], ["Cd", "2a", 0, 0, 0], ["Br", "4e", 0, 0, 0.1541], ["Cl", "4c", 0, 0.5, 0]], "relaxed_in": "r²SCAN+rVV10", "starting_structure": "a guess, made by putting other elements into another crystal's structure, with its cell estimated from like compounds, by learned potentials and a fit to DFT's volumes"}, "values": {"filled_shells": {"Cd 4d": {"electrons_per_atom": 10.0, "centre_eV": -6.73, "lower_mark_eV": -7.0, "upper_mark_eV": -6.4}, "Br 4p": {"electrons_per_atom": 5.7, "centre_eV": -0.58, "lower_mark_eV": -2.1, "upper_mark_eV": -0.2}, "Cl 3p": {"electrons_per_atom": 5.7, "centre_eV": -1.38, "lower_mark_eV": -3.5, "upper_mark_eV": -0.4}}, "shares_within_0.3_eV_of_the_valence_band_top_percent": {"Br 4p": 74, "Cl 3p": 21, "Cd 4d": 2, "the rest": 3}, "shares_within_0.3_eV_of_the_conduction_band_bottom_percent": {"Br 4p": 18, "Cl 3p": 2, "the rest": 80}, "shares_of_the_highest_filled_state_percent": {"Br 4p": 72, "Cl 3p": 20, "Cd 4d": 6, "the rest": 3}, "shares_of_the_lowest_empty_state_percent": {"Br 4p": 17, "the rest": 82}}, "ground_state": {"method": "r²SCAN+rVV10", "program": "our DFT code", "energy_above_hull_meV_per_atom": 0, "magnetic_order": "none"}, "notes_on_the_results": {"notes": ["The rest of the states lies in shells that aren't named, such as most elements' outer s, or in no orbital, as between the atoms. At the conduction-band bottom it is so large that the named shells are a poor description. Most metals' empty p shells aren't projected on, so their neighbours' counts and shares take in part of that weight."]}, "run_times": {"this_property": ["Our DFT code, r²SCAN+rVV10 single point with density of states (7 atoms, 5×5×5 k-mesh, 11×11×11 k-mesh for the density of states): 11 s on 16 vCPUs (AMD EPYC)."]}}